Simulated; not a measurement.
{"formula": "IrPSeS3", "space_group": "C2/m", "property": "relaxed structure and formation energy", "method": {"name": "r²SCAN+rVV10", "program": "dft", "known_error": "On layered crystals in our tests, it missed measured formation enthalpies by 0.08 eV per atom and volumes by 1.9% on average. Its competing phases and elements may have used any of our builds. Put on one zero, their energies agreed within 0.13 meV per atom in nine of ten, but about one magnetic run in fifty ended in another state."}, "notes": ["A learned potential took the relaxation's first steps, and DFT finished it. No distortion of lower symmetry was looked for, except any that an order of spins or orbitals brings, so the crystal may be unstable against one.", "The values with spin–orbit coupling rest on a further run, with no atom moved. All the others leave it out.", "The hull is built from a list of measured and predicted phases of these elements, in the same method. Most of those were relaxed by a learned potential and then loosely by DFT, which in a few left the potential's cell as it was.", "In our tests the cohesive energies of 22 transition metals missed by 0.4 eV per atom on average, and a compound carries its elements' errors in proportion.", "A label such as S1 counts that element's sites, in the structure's order.", "Our list of phases has no other structure of this formula, so none was compared.", "The gap in r²SCAN+rVV10 is typically 20 to 30% too narrow, by our tests."], "structure": {"cell": {"a": 11.474, "b": 7.393, "c": 5.896, "beta": 93.92}, "sites": [["Ir", "4g", 0, 0.2427, 0], ["P", "4i", 0.2068, 0, 0.8589], ["Se", "4i", 0.4001, 0, 0.7933], ["S", "4i", 0.1129, 0, 0.1641], ["S", "8j", 0.1431, 0.2364, 0.7251]], "relaxed_in": "r²SCAN+rVV10", "before_relaxation": {"source": "a calculated one from the Open Quantum Materials Database", "space_group": "C2/m", "cell": {"a": 11.6, "b": 7.455, "c": 6.248, "beta": 94.88}, "sites": [["Ir", "4g", 0, 0.2424, 0], ["P", "4i", 0.2059, 0, 0.869], ["Se", "4i", 0.399, 0, 0.8027], ["S", "4i", 0.1128, 0, 0.1565], ["S", "8j", 0.1412, 0.2357, 0.7415]]}}, "values": {"formation_energy_eV_per_atom": -0.352, "energy_above_hull_meV_per_atom": 97, "cohesive_energy_eV_per_atom": 4.2, "band_gap_eV": 1.54, "gap_is_direct": false, "least_direct_gap_eV": 1.69, "density_g_per_cm3": 5.3, "volume_Å3_per_atom": 20.79, "magnetic_order": "none", "formation_energy_with_spin_orbit_eV_per_atom": -0.352, "band_gap_with_spin_orbit_eV": 1.53, "least_direct_gap_with_spin_orbit_eV": 1.64, "dimensions_of_bonding": 2, "is_polar": false, "nearest_neighbours_Å": {"P–S": 2.03, "P–Se": 2.28, "Ir–S": 2.38}, "neighbours": {"Ir": "4 S (2 at 2.38 and 2 at 2.39 Å) and 2 Se at 2.50 Å [IrS₄Se₂ octahedron, angles 81 to 99°]", "P": "3 S (2 at 2.03 and 1 at 2.16 Å) and 1 Se at 2.28 Å", "Se": "1 P at 2.28 Å and 2 Ir at 2.50 Å", "S1": "1 P at 2.16 Å and 2 Ir at 2.38 Å", "S2": "1 P at 2.03 Å and 1 Ir at 2.39 Å (P–S–Ir 90°)"}, "shortest_distances_of_other_pairs_Å": {"Ir–Ir": 3.59}, "lowest_mixture_of_other_formulas": [{"formula": "IrPS", "space_group": "Pca2_1", "share_of_atoms": 0.5, "formation_energy_eV_per_atom": -0.898, "structure_is_by_analogy": true}, {"formula": "S", "share_of_atoms": 0.333}, {"formula": "Se", "share_of_atoms": 0.167}], "energy_above_that_mixture_meV_per_atom": 97}, "notes_on_the_results": {"notes": ["Through its 2 Se and 4 S, Ir shares edges with 2 Ir and 2 P, and corners with 2 P. Through its 1 Se and 3 S, P shares edges with 2 Ir, and corners with 2 Ir.", "The strongest bonds, judged by their lengths, form layers, and the shortest contact between those is Se–S at 3.63 Å.", "The formation energy is relative to fcc Ir, black P (measured enthalpies usually start from red P or else from white P, which lies higher), trigonal Se and orthorhombic S₈.", "No moments survive from a start with parallel spins.", "The band gap is indirect, from a point near k = (0, 0.6, 0) to a point near k = (0.41, 0.52, −0.23). The least direct gap lies at a point near k = (0.19, 0.56, −0.14). Here k is in the reciprocal axes of the conventional cell."]}, "run_times": {"relaxation_and_ground_state": ["The learned potential PET-MAD, first guess at the structure, which DFT may not use (12 atoms): 17 s on 4 vCPUs (AMD EPYC).", "r²SCAN+rVV10 single point, 2 runs (12 atoms): 9 s (30 k-points) and 12 s (36 k-points, spin-polarised) on 4 vCPUs (AMD EPYC).", "r²SCAN+rVV10 relaxation, 2 runs (12 atoms): 11 s (160 k-points, 2 steps) and 18 s (36 k-points, 12 steps) on 16 vCPUs (AMD EPYC).", "r²SCAN+rVV10 single point with band energies, 2 runs (12 atoms, 36 k-points): 6 s (bands at 43 k-points) and 7 s (bands at 85 k-points) on 16 vCPUs (AMD EPYC).", "r²SCAN+rVV10 single point with band energies (12 atoms, 36 k-points, bands at 15 k-points): 13 s on 4 vCPUs (AMD EPYC).", "r²SCAN+rVV10+SOC single point with band energies (12 atoms, 30 k-points, bands at 13 k-points): 12 s on 16 vCPUs (AMD EPYC).", "Together these used 18 vCPU-minutes."]}}